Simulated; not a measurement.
{"formula": "ZnO", "space_group": "P6_3mc", "property": "a dopant's or impurity's charge states, levels and formation energy", "of": {"defect": "Ta on Zn's site"}, "series": ["Guests on Zn's site in ZnO (P6_3mc)", "Ta on Zn's site in different crystals"], "results": {"r²SCAN": {"method": {"name": "r²SCAN supercell at one k-point, searched from several starting structures in PBEsol, with more supplied afterwards, corrected for its size, and set against HSE06's band edges, with the energies of the states that are stable or nearly so from a larger supercell of 140 atoms", "program": "VASP 6.6.1 for the supercells and the alignment of the band edges, and our DFT code for the host's permittivities, gap in HSE06 and competing phases, with our own scripts for the search, the relaxations and the size correction", "known_error": "As it's run here, against 33 measured levels of 4d and 5d metals on a site (21 in Si or Ge), this method was 0.18 eV off on average, or 14% of the gap (35% at worst), and mostly too high, where guessing mid-gap is 26% off. Any that it didn't find in the gap (5) count as at its edge. That passed our mark. The tests of the method as it's run here weren't blind: the calculation, and our rules for which values count, were refined after results on those cases had been seen, though nothing was fitted to them. Formation energies were checked only for 8 interstitial 3d metals in Si, and were 0.43 eV (16%) from measured ones on average, and mostly too low.", "formation_energies": "They are VASP's, all lowered by 0.26 eV, which is our DFT code's difference from it on single points at a charge of +3, each with its own elements. That is because VASP's PAW files here are lighter."}, "values": {"host_band_gap_in_HSE06_eV": 2.54, "stable_charges": [3, 2], "further_charges_may_be_stable": true, "transition_levels": [{"charges": "+3/+2", "above_valence_band_eV": null, "below_conduction_band_eV": null}], "formation_energy_with_fermi_level_at_valence_band_top_eV": {"+3": -5.1, "+2": null}, "formation_energy_with_fermi_level_in_mid_gap_eV": -1.28, "growth_for_these_energies": {"favours_the_defect": "most", "chemical_potentials_from_elements_at_0_K_eV": {"Ta": -2.73, "Zn": 0.0}, "in_equilibrium_with": ["elemental Zn", "solid Zn₃Ta₂O₈ from the Materials Project"]}}, "bader_charges": {"method": "Bader's partition of r²SCAN's density in our DFT code, on VASP's structures and spins, in units of e. They are usually much smaller than formal charges.", "by_the_cell's_charge": {"+3": {"guest": 2.92, "atom_that_it_replaces": 1.29, "nearest_neighbours": [{"element": "O", "count": 5, "mean_charge": -1.27, "in_the_perfect_crystal": -1.29}]}}}, "second_code": {"method": "Our DFT code repeated the stable states in r²SCAN as single points on VASP's structures and spins, with its own PAW files and its own energies of the elements. It then searched each for a lower electronic state, with the spin free and the atoms held. The structures, the band edges, any change in a larger supercell and any hydrogen-like estimate are taken from the first calculation, so those aren't checked.", "formation_energy_from_the_elements_in_mid_gap": {"VASP_eV": -3.75, "dft_eV": -4.01, "difference_as_percent": -7.0}, "search_by_charge": {"+3": "It found no state more than 0.05 eV lower."}}}, "HSE06": {"method": {"name": "HSE06 supercell at one k-point, with the atoms relaxed from where r²SCAN left them after a search in PBEsol, and from the structures that were supplied afterwards, and corrected for its size, with r²SCAN's changes of energy in a larger supercell of 140 atoms", "program": "Our DFT code, after the semilocal runs in VASP 6.6.1, with our own scripts for the search, the relaxations and the size correction", "known_error": "As it's run here, against 33 measured levels of 4d and 5d metals on a site (21 in Si or Ge), this method was 0.12 eV off on average, or 10% of the gap (32% at worst), and mostly too high, where guessing mid-gap is 26% off. Any that it didn't find in the gap (6) count as at its edge. That passed our mark. The tests of the method as it's run here weren't blind: the calculation, and our rules for which values count, were refined after results on those cases had been seen, though nothing was fitted to them."}, "values": {"host_band_gap_eV": 2.54, "stable_charges": null, "transition_levels": [{"charges": "+3/+2", "above_valence_band_eV": null, "below_conduction_band_eV": null}, {"charges": "+2/+1", "above_valence_band_eV": null, "below_conduction_band_eV": null}, {"charges": "+1/0", "above_valence_band_eV": null, "below_conduction_band_eV": null}]}}, "DD-RSH-CAM": {"method": {"name": "DD-RSH-CAM supercell at one k-point, with the atoms relaxed from where r²SCAN left them after a search in PBEsol, and from the structures that were supplied afterwards, and corrected for its size, with r²SCAN's changes of energy in a larger supercell of 140 atoms", "program": "Our DFT code, after the semilocal runs in VASP 6.6.1, with our own scripts for the search, the relaxations and the size correction", "known_error": "As it's run here, against 31 measured levels of 4d and 5d metals on a site (21 in Si or Ge), this method was 0.17 eV off on average, or 13% of the gap (32% at worst), and mostly too high, where guessing mid-gap is 25% off. Any that it didn't find in the gap (6) count as at its edge. That passed our mark. It gave no value for 2 more. The tests of the method as it's run here weren't blind: the calculation, and our rules for which values count, were refined after results on those cases had been seen, though nothing was fitted to them."}, "values": {"host_band_gap_eV": 3.94, "stable_charges": null, "transition_levels": [{"charges": "+3/+2", "above_valence_band_eV": null, "below_conduction_band_eV": null}, {"charges": "+2/+1", "above_valence_band_eV": null, "below_conduction_band_eV": null}, {"charges": "+1/0", "above_valence_band_eV": null, "below_conduction_band_eV": null}]}}}, "agreement": "This defect has settled charges or levels only in r²SCAN, so no other functional confirms them.", "formation_energy_from_the_elements_in_mid_gap": {"about": "The guest comes from its element at 0 K, and any atom that it replaces returns to its own, so no compound limits their chemical potentials. The Fermi level is in the middle of HSE06's gap, and each method has its own lowest charge there. The elements have r²SCAN's structures and magnetic orders in each method, but for weak moments and moves worth under 0.05 eV, and any change that r²SCAN found in a larger supercell is added in each. Unless it's noted otherwise, the r²SCAN and rev-vdW-DF2 values are VASP's, shifted by our DFT code's difference from it on single points in r²SCAN. The HSE06 value comes from the same code and supercells as its levels, with no dispersion forces. The rev-vdW-DF2 value comes from single points in VASP on r²SCAN's structures and spins, at each charge within 0.5 eV of the lowest in r²SCAN. HSE06's and rev-vdW-DF2's formation energies haven't been checked against measurements. HSE06's value rests on elemental Ta, and a hybrid is poorly suited to a metal with partly filled d bands. The shift of VASP's values is 0.26 eV downwards.", "r²SCAN": {"program": "VASP, shifted towards our DFT code", "charge": 3, "energy_eV": -4.01}, "HSE06": {"program": "our DFT code", "charge": 3, "energy_eV": -4.0, "by_charge_with_fermi_level_at_valence_band_top_eV": {"+3": -7.81}}, "rev-vdW-DF2": {"program": "VASP, shifted towards our DFT code", "charge": 3, "energy_eV": -3.81}, "agreement": {"on_the_sign": "they agree", "spread_eV": 0.2, "spread_as_percent_of_the_mean_size": 5}}, "explaining_quantities": {"about": "These are for the first supercell, and the charges that came out stable, except those whose energy is only an estimate. Each functional relaxes from the last one's structure, and stops once it's predicted to gain under 8 meV more (16 in r²SCAN, after its first step), so distances may be a few hundredths of an Å off its own minimum, or still the last one's. One k-point can split bonds that should be equal, by as much as 6% for a soft centre in a narrow gap, and so a splitting of that size doesn't show a real distortion. A guest's move off its site may be false too. Orbitals are Kohn–Sham ones at the supercell's one k-point, which misses the band edges, and count from that functional's own valence-band top with no correction for the cell's charge, so they aren't transition levels. The nearest atoms needn't all be bonded.", "host_band_edges_on_r²SCAN's_structure_with_the_mean_potentials_aligned": {"r²SCAN": {"valence_band_top_eV": 0.0, "conduction_band_bottom_eV": 1.23}, "HSE06": {"valence_band_top_eV": -0.91, "conduction_band_bottom_eV": 1.63}}, "host_static_permittivity_in_r²SCAN_principal_values": [8.8, 8.8, 9.7], "r²SCAN": {"moments_and_shares": "within VASP's atomic spheres", "nearest_atoms_of_the_replaced_atom_Å": {"O": [1.97, 1.97, 1.97, 1.98]}, "by_charge": {"+3": {"nearest_atoms_Å": {"O": [1.89, 1.89, 1.9, 1.95, 2.2]}, "guest_off_its_site_Å": 0.24, "largest_move_of_a_host_atom_Å": 0.79, "the_cell's_moment_μB": 0, "highest_filled_orbital": {"eV": -0.17, "percent_on_the_guest": 0}, "lowest_empty_orbital": {"eV": 1.98, "percent_on_the_guest": 1}}}}, "HSE06": {"moments_and_shares": "Hirshfeld's and Voronoi's, in our DFT code", "nearest_atoms_of_the_replaced_atom_Å": {"O": [1.97, 1.97, 1.97, 1.98]}, "by_charge": {"+3": {"is_settled": false, "nearest_atoms_Å": {"O": [1.88, 1.88, 1.88, 1.95, 2.18]}, "guest_off_its_site_Å": 0.26, "largest_move_of_a_host_atom_Å": 0.79, "the_cell's_moment_μB": 0, "highest_filled_orbital": {"eV": -0.2, "percent_on_the_guest": 0}, "lowest_empty_orbital": {"eV": 3.28, "percent_on_the_guest": 1}}}}, "DD-RSH-CAM": {"moments_and_shares": "Hirshfeld's and Voronoi's, in our DFT code", "nearest_atoms_of_the_replaced_atom_Å": {"O": [1.97, 1.97, 1.97, 1.98]}, "by_charge": {"+3": {"is_settled": false, "nearest_atoms_Å": {"O": [1.87, 1.87, 1.87, 1.93, 2.16]}, "guest_off_its_site_Å": 0.24, "largest_move_of_a_host_atom_Å": 0.83, "the_cell's_moment_μB": 0, "highest_filled_orbital": {"eV": -0.26, "percent_on_the_guest": 0}, "lowest_empty_orbital": {"eV": 4.62, "percent_on_the_guest": 1}}}}}, "structure": {"host": {"relaxed_in": "r²SCAN", "relaxed_by": "our DFT code", "cell": {"a": 3.235, "c": 5.212}, "sites": [["Zn", "2b", "1/3", "2/3", 0], ["O", "2b", "1/3", "2/3", 0.3796]], "starting_structure": "a measured one from the Crystallography Open Database"}, "defect_in_r²SCAN": {"supercell_vectors_Å": [[9.706, 0.0, 0.0], [4.853, 8.406, 0.0], [0.0, 0.0, 10.423]], "the_16_nearest_atoms_from_the_guest_by_charge_Å": {"+3": [["O", 0.01, 1.87, -0.25], ["O", 1.63, -0.93, -0.25], ["O", -1.63, -0.94, -0.26], ["O", -0.01, -0.01, 1.95], ["O", -0.01, -0.01, -2.2], ["Zn", 0.0, 1.95, -2.46], ["Zn", 1.69, -0.98, -2.47], ["Zn", -1.7, -0.98, -2.47], ["Zn", -3.35, 0.05, 0.3], ["Zn", -1.71, 2.88, 0.3], ["Zn", -1.64, -2.93, 0.3], ["Zn", 3.35, 0.05, 0.3], ["Zn", 1.72, 2.88, 0.3], ["Zn", 1.64, -2.92, 0.3], ["Zn", -0.01, 1.95, 2.85], ["Zn", 1.68, -0.98, 2.85]]}}}, "notes": {"on all the methods": ["Charges from +3 to +1 were calculated, in a supercell of 72 atoms whose images lie 9.7 Å apart. There, at one mean-value k-point, away from Γ, VASP relaxed 14 defect structures with PBEsol, and then, with r²SCAN, the best at each charge that the defect held. A relaxation stops, often at its first step in the second functional, once it is predicted to gain under 4 meV more in the first or 8 meV in the second (16 after its first step), and that gain is counted. One that runs out of steps may have up to 50 meV left. The size correction (after Kumagai and Oba) uses a static permittivity of 8.8 to 9.7 by axis. Of the structures in PBEsol, 4 began from random distortions, at a charge of +3. Where PBEsol left other forms near the best there, the lowest few were relaxed in r²SCAN too. That stage found no clearly lower state that is counted. After all that, one more structure was supplied, since other runs of ours suggested a lower state or a further stable charge. At +3 there was one from a separate search of ours for the same defect, in r²SCAN and HSE06, whose moves of the atoms were copied from a wider supercell. That one was relaxed in r²SCAN in the first supercell and, if it was sound there, in the larger one, which decides. That lowered r²SCAN's own state by 0.17 eV at +3. No such find was supplied at other charges, whose changes in the larger supercell stay as they were.", "Only the nearest neighbours are listed, so longer bonds may be left out.", "Every value leaves out spin–orbit coupling, which in r²SCAN narrows the host's gap by 0.02 eV (2%). It is strong in the 5d shell of Ta, so any level or spin that involves that shell is less sure.", "The host was relaxed with its symmetry kept. On a coarser k-mesh that both codes took, VASP's gap with the supercell's PAW files differs from our DFT code's in HSE06 by −0.058 eV (−2.3%), and in DD-RSH-CAM by −0.083 eV (−2.1%). The conduction-band bottom is set by our DFT code's gap, so depths below it from VASP's cells would change by as much against VASP's own.", "DD-RSH-CAM's share of exact exchange comes from the electronic permittivity in r²SCAN, and wasn't made self-consistent. Fitted to the screening in the random-phase approximation on r²SCAN's bands, its inverse range is 1.40 Å⁻¹.", "The search can still miss a lower structure. In 91 settled defects of a random sample, twelve further random starting structures at each charge that they held lowered the least energy at some Fermi level by over 0.1 eV in 11, in r²SCAN's first supercell. The median of those falls was 0.4 eV (17% of the gap), and the largest 1.9 eV. Counting unstable charges too, 27 of 424 states fell by over 0.1 eV. This record's values include no such further random structures.", "To scale any error here, 0.1 eV is 3.9% of this crystal's gap in HSE06. The tests and other runs of ours that the methods' notes cite mostly used earlier builds of the programs."], "on r²SCAN": ["Aligned by the mean electrostatic potential, HSE06's valence-band top lies 0.92 eV below r²SCAN's, and its conduction-band bottom 0.40 eV above r²SCAN's, whose gap is 1.23 eV with the supercell's settings. Unless it is said below, a deep level stays put while those edges move, so its depth changes by that edge's shift.", "With r²SCAN, VASP also relaxed the states that are stable or nearly so in a larger supercell, of 140 atoms whose images lie 12.4 Å apart, and corrected them likewise. That changed their energies by −0.21 eV at +3. The results include those changes, while the structures are the first cell's. Any other charge takes the change of the nearest one that was repeated. Counting from the valence-band top, the first cell alone gave (+3/+2) not settled; (+2/+1) not settled; (+1/0) not settled. A still larger cell might move the formation energy by up to as much again, either way.", "The level (+3/+2) isn't settled: at a charge of +2, no state was found that holds its electron, but with a calculated band mass of 0.2 free-electron masses that would be bound too tightly for a hydrogen-like model. It isn't known whether the defect can turn negative.", "At a charge of +3, it has 5 O at 1.89 to 2.20 Å, where Zn had 4 O at 1.97 Å, and one O atom has moved 0.8 Å towards the defect's site.", "Where Ta has a partly filled d or f shell, its levels are less sure, since r²SCAN misplaces such a shell.", "These further numbers aren't settled. With a calculated band mass of 0.2 free-electron masses, a hydrogen-like model would bind the electron at a charge of +2 by roughly 0.3 eV, though it doesn't hold for so tight an orbit.", "Whether a charge more negative than +2 is stable isn't known, since that turns on an energy that this method can't give.", "These numbers aren't settled, and are only for information. With the Fermi level at the valence-band top, the formation energy came out at −2.80 eV or less at a charge of +2, −0.39 eV or less at +1 and 2.12 eV or less at 0. A bound isn't a run's energy, but that of the next charge with a weakly bound carrier added.", "O₂ is taken as no richer than at 1000 K and 1 bar, and all else is at 0 K. With the Fermi level less than 1.70 eV above the valence-band top its energy is below zero, so it would form until it had pushed the Fermi level back.", "The size correction reaches 2.2 eV in the first supercell, so the energy at a charge of +3 is less sure. HSE06 often makes so wide a gap too narrow, by a few tenths of an eV or, in the widest, by over 2 eV, so levels may lie further from one edge or both than is given, and one just inside the true gap may be missed. The edges' error also passes into the formation energies of charged states, and of those with a shallow or localised carrier.", "The chemical potentials rest on energies at 0 K in r²SCAN, by our DFT code, of the elements, the host and any competing phases, each relaxed within its symmetry and searched for lower magnetic states in small cells. Those phases were picked from lists of known and predicted crystals by earlier calculations and learned potentials' estimates, so one may have been missed. Unmeasured cells that seem to be only the host with a little of the guest weren't counted."], "on HSE06": ["Our DFT code then relaxed the perfect cell and three of the defect's structures in HSE06, on the same lattice. The perfect cell's atoms moved by up to 0.01 Å, which gained 0.00 eV, and the defect's structures were given the same moves beforehand. The valence-band top and the gap of 2.54 eV are HSE06's by our DFT code for the crystal's own cell, whose atoms were relaxed likewise, but on a k-mesh and with its symmetry kept. That hardly changed the gap.", "At each structure's end our DFT code searched for a lower electronic state, with the net spin free. The atoms were held in that search, so it can miss a state that is lower only once they have moved. For the states that count it found none more than 0.03 eV lower.", "Last, this hybrid relaxed the defect straight from each supplied structure. At +3 that gave the state that counts, whose gain on relaxing is from there.", "With r²SCAN, VASP also relaxed the states that are stable or nearly so in a larger supercell, of 140 atoms whose images lie 12.4 Å apart, and corrected them likewise. That changed their energies by −0.21 eV at +3. HSE06 wasn't run in that cell, and its energies at those charges are given the same changes. Any other charge takes the change of the nearest one that was repeated.", "As the Fermi level rises through the gap, the defect's charge seems to go from +3 to +2, then +1, then 0. (+3/+2) isn't settled: at a charge of +2, no state was found that holds its electron, but with a calculated band mass of 0.2 free-electron masses that would be bound too tightly for a hydrogen-like model. (+2/+1) isn't settled: at a charge of +2, no state was found that holds its electron, but with a calculated band mass of 0.2 free-electron masses that would be bound too tightly for a hydrogen-like model. (+1/0) isn't settled: at a charge of +1, a further electron may well be held like the one before it, but this method can't show by how much. It isn't known whether the defect can turn negative.", "Counting from the valence-band top, the study from r²SCAN's energies, in the same gap, has (+3/+2) not settled; (+2/+1) not settled; (+1/0) not settled. Not all of that study's levels are settled.", "At a charge of +3, it has 5 O at 1.88 to 2.18 Å, where Zn had 4 O at 1.97 Å, and lies 0.3 Å off the site, and one O atom has moved 0.8 Å towards the defect's site.", "In HSE06 some of the charge is in a band at a charge of +2, so that state is left out.", "The defect's own relaxation in HSE06 gained 0.22 eV at +3.", "Where Ta has a partly filled d or f shell, its levels are less sure, since its starting structures and spins come mostly from semilocal functionals, and a hybrid too can misplace such a shell.", "These further numbers aren't settled. A state at a charge of +2 isn't counted, since some of the charge is in a band. If it is counted, then by HSE06's own states, at +3 and +2, (+3/+2) lies 0.02 eV below the conduction-band bottom. The energy of so spread an electron depends on the cell. At its one k-point, the perfect crystal's lowest empty level lies 0.87 eV above the conduction-band bottom, and the electron gains up to 0.15 eV by exchange with itself.", "HSE06 often makes so wide a gap too narrow, by a few tenths of an eV or, in the widest, by over 2 eV, so levels may lie further from one edge or both than is given, and one just inside the true gap may be missed."], "on DD-RSH-CAM": ["Our DFT code then relaxed the perfect cell and three of the defect's structures in DD-RSH-CAM, on the same lattice. The perfect cell's atoms moved by up to 0.01 Å, which gained 0.01 eV, and the defect's structures were given the same moves beforehand. The valence-band top and the gap of 3.94 eV are DD-RSH-CAM's by our DFT code for the crystal's own cell, whose atoms were relaxed likewise, but on a k-mesh and with its symmetry kept. That hardly changed the gap. DD-RSH-CAM's share of exact exchange falls from 100% at short range to 23% at long range, which is the inverse of the crystal's electronic permittivity, and is half way between at 0.3 Å.", "At each structure's end our DFT code searched for a lower electronic state, with the net spin free. The atoms were held in that search, so it can miss a state that is lower only once they have moved. For the states that count it found none more than 0.03 eV lower.", "Last, this hybrid relaxed the defect straight from each supplied structure. At +3 that gave the state that counts, whose gain on relaxing is from there.", "With r²SCAN, VASP also relaxed the states that are stable or nearly so in a larger supercell, of 140 atoms whose images lie 12.4 Å apart, and corrected them likewise. That changed their energies by −0.21 eV at +3. DD-RSH-CAM wasn't run in that cell, and its energies at those charges are given the same changes. Any other charge takes the change of the nearest one that was repeated.", "As the Fermi level rises through the gap, the defect's charge seems to go from +3 to +2, then +1, then 0. (+3/+2) isn't settled: at a charge of +2, no state was found that holds its electron, but with a calculated band mass of 0.2 free-electron masses that would be bound too tightly for a hydrogen-like model. (+2/+1) isn't settled: at a charge of +2, no state was found that holds its electron, but with a calculated band mass of 0.2 free-electron masses that would be bound too tightly for a hydrogen-like model. (+1/0) isn't settled: at a charge of +1, a further electron may well be held like the one before it, but this method can't show by how much. It isn't known whether the defect can turn negative.", "Counting from the valence-band top, the study from r²SCAN's energies, in HSE06's gap of 2.5 eV, has (+3/+2) not settled; (+2/+1) not settled; (+1/0) not settled. Not all of that study's levels are settled.", "At a charge of +3, it has 5 O at 1.87 to 2.16 Å, where Zn had 4 O at 1.97 Å, and one O atom has moved 0.8 Å towards the defect's site.", "In DD-RSH-CAM some of the charge is in a band at a charge of +2, so that state is left out.", "The defect's own relaxation in DD-RSH-CAM gained 0.25 eV at +3.", "Where Ta has a partly filled d or f shell, its levels are less sure, since its starting structures and spins come mostly from semilocal functionals, and a hybrid too can misplace such a shell.", "These further numbers aren't settled. A state at a charge of +2 isn't counted, since some of the charge is in a band. If it is counted, then by DD-RSH-CAM's own states, at +3 and +2, (+3/+2) lies 0.39 eV below the conduction-band bottom. The energy of so spread an electron depends on the cell. At its one k-point, the perfect crystal's lowest empty level lies 0.88 eV above the conduction-band bottom, and the electron gains up to 0.43 eV by exchange with itself.", "In our tests on oxides of Zn, Cd or main-group metals, DD-RSH-CAM's gap was usually wider than the measured one, in nine of them by 0.7 eV on average. So this gap may be too wide, and levels may lie nearer one edge or both than is given."]}, "run_times": ["HSE06 single point, with a search for lower states, in our DFT code (72 atoms): 217 s on 8 vCPUs (AMD EPYC).", "HSE06 relaxation, with a search for lower states, in our DFT code (72 atoms): 137 s on 8 vCPUs (AMD EPYC).", "HSE06 band edges of the host in our DFT code (4 atoms): 7 s on 16 vCPUs (AMD EPYC).", "HSE06 relaxation of the host's own cell in our DFT code (4 atoms): 24 s on 8 vCPUs (Intel Xeon).", "HSE06 band edges of the host in our DFT code (4 atoms): 31 s on 8 vCPUs (Intel Xeon).", "HSE06 relaxation, with a search for lower states, in our DFT code, 2 runs (72 atoms): 18 to 19 s each on one H100.", "HSE06 relaxation, with a search for lower states, in our DFT code (72 atoms): 22 s on one H200.", "DD-RSH-CAM single point, with a search for lower states, in our DFT code (72 atoms): 311 s on 8 vCPUs (AMD EPYC).", "DD-RSH-CAM relaxation, with a search for lower states, in our DFT code (72 atoms): 222 s on 8 vCPUs (AMD EPYC).", "DD-RSH-CAM band edges of the host in our DFT code (4 atoms): 9 s on 16 vCPUs (AMD EPYC).", "DD-RSH-CAM relaxation of the host's own cell in our DFT code (4 atoms): 46 s on 8 vCPUs (Intel Xeon).", "DD-RSH-CAM band edges of the host in our DFT code (4 atoms): 44 s on 8 vCPUs (Intel Xeon).", "DD-RSH-CAM relaxation, with a search for lower states, in our DFT code, 3 runs (72 atoms): 29 to 32 s each on one H100.", "HSE06 single point of a reference in our DFT code, 2 runs (1 to 2 atoms): 27 to 28 s each on 8 vCPUs (AMD EPYC).", "r²SCAN single point, with a search for lower states, in our DFT code, 2 runs (72 atoms): 30 to 59 s each on 8 vCPUs (AMD EPYC, Intel Xeon).", "r²SCAN single point of a reference in our DFT code, 2 runs (1 to 2 atoms): 4 to 6 s each on 8 vCPUs (AMD EPYC)."]}